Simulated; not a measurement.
{"formula": "SiAs4Se8", "space_group": "F-43m", "property": "point defect", "of": {"defect": "Al on Si's site"}, "method": {"name": "HSE06 supercell at one k-point, with the atoms held where r²SCAN+rVV10 left them after a search in PBEsol, and corrected for its size", "program": "VASP 6.6.1, with our DFT code for the band gap and the permittivities, and pydefect 0.10.1 for the correction"}, "notes": ["Charges from +1 to −1 were calculated, in a supercell of 52 atoms whose images lie 10.9 Å apart. There, at one mean-value k-point, away from Γ, VASP relaxed seven defect structures with PBEsol, and then, with r²SCAN+rVV10, the best at each charge that the defect held. A relaxation stops, often at its first step in the second functional, once it is predicted to gain under 4 meV more in the first or 8 meV in the second, and that gain is counted. One that runs out of steps may have up to 50 meV left. The size correction (after Kumagai and Oba) uses a static permittivity of 28.", "Only the nearest neighbours are listed, so longer bonds may be left out.", "A shallow level's depth isn't the hybrid's own, since the model takes its mass and permittivity from the study in r²SCAN."], "caution": "The crystal's structure or ground state is in some doubt; see the notes after the results.", "values": {"host_band_gap_eV": 1.03, "stable_charges": [0, -1], "transition_levels": [{"charges": "0/-1", "above_valence_band_eV": 0.01, "below_conduction_band_eV": 1.02, "kind": "shallow acceptor"}]}, "structure": {"cell": {"a": 10.911}, "sites": [["Si", "4a", 0, 0, 0], ["As", "16e", 0.3853, 0.3853, 0.3853], ["Se", "16e", 0.1207, 0.1207, 0.1207], ["Se", "16e", 0.6193, 0.6193, 0.6193]], "relaxed_in": "r²SCAN+rVV10", "starting_structure": "a calculated one from the Open Quantum Materials Database"}, "ground_state": {"method": "r²SCAN+rVV10", "program": "our DFT code", "energy_above_hull_meV_per_atom": 49, "magnetic_order": "none"}, "notes_on_the_results": {"notes": ["VASP then ran HSE06 on three of the defect's structures and on the perfect cell, with the atoms held. Those are the states that were stable in r²SCAN or might become so, and the hybrid hasn't tested any other charge. The valence-band top is the perfect cell's highest level, moved by r²SCAN's step from its k-point to the true top, and the gap of 1.0 eV is HSE06's by our DFT code.", "As the Fermi level rises through the gap, the defect's charge goes from 0 to −1. (0/−1) is shallow: no deeper state of its hole was found, and a hydrogen-like model with a calculated band mass of 0.57 free-electron masses binds it by roughly 0.01 eV. No positive state was found to be stable in the gap.", "Counting from the valence-band top, the study from r²SCAN+rVV10's energies, in the same gap, has (0/−1) shallow, about 0.01 eV from the valence-band top by a hydrogen-like model.", "At a charge of −1, it has 4 Se at 2.38 Å, where Si had 4 Se at 2.28 Å.", "The remaining notes are on the crystal's structure and ground state.", "At its size, the gap in r²SCAN+rVV10 is typically 20 to 40% too narrow, by our tests, and can be under half the real one."], "on_the_method": {"known_error": "Only two deep acceptors' levels were checked, which were 0.06 and 0.13 eV deeper than measured."}}, "run_times": {"this_property": ["Our DFT code, r²SCAN single point, 2 runs (13 atoms): 17 s (5×5×5 k-mesh) and 18 s (3×3×3 k-mesh) on 4 vCPUs (Intel Xeon Platinum 8259CL).", "Our DFT code, r²SCAN single point with band energies, 2 runs (13 atoms, 4×4×4 k-mesh): 17 s (bands at 21 k-points) and 30 s (bands at 34 k-points) on 4 vCPUs.", "Our DFT code, HSE06 single point (13 atoms, 4×4×4 k-mesh): 64 s on 16 vCPUs (AMD EPYC).", "Our DFT code, r²SCAN single point with band energies (13 atoms, 4×4×4 k-mesh, bands at 4 k-points): 14 s on 4 vCPUs (AMD EPYC).", "Our DFT code, r²SCAN DFPT Γ-point phonons, permittivity and Born charges with their ground state (13 atoms, 4×4×4 k-mesh, 6×6×6 k-mesh for the density and further k-points of its own for the field's response): 80 s on 16 vCPUs (AMD EPYC).", "pydefect, finite-size charge corrections, 10 runs: 2 to 3 s each on 4 vCPUs (AMD EPYC), summing to 21 s.", "Its runs, timed or not, include those on the perfect crystal, and the semilocal search for the defect's structures."]}}